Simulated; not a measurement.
{"formula": "Pr3RuCl3", "space_group": "Pnma", "property": "band gap", "method": {"name": "HSE06, without phonons or spin–orbit coupling", "program": "our DFT code", "known_error": "In our tests HSE06 left no gap in two magnets that are measured to have one of about 1 eV or more."}, "notes": ["The calculation keeps the crystal's symmetry, so it could miss a gap that needs orbitals or charges to order, or atoms to pair.", "The remaining notes are on the crystal's structure and ground state.", "Pr is calculated as trivalent, with its 4f electrons held in the core, so their moment and levels are left out. Its PAW file is pslibrary's, regenerated with an added f projector that was set by agreement with VASP.", "Without a U, r²SCAN+rVV10 can turn an insulating oxide or halide with moments into a metal.", "r²SCAN+rVV10 can give a metal moments that are too large, or that the real one lacks, and can choose the wrong order."], "caution": "The crystal's structure or ground state is in some doubt; see the notes after the results.", "values": {"band_gap_eV": 0.0, "sizes_of_the_largest_moments_within_atomic_spheres_μB": {"Pr": 0.13}}, "structure": {"cell": {"a": 14.256, "b": 4.017, "c": 12.405}, "sites": [["Pr", "4c", 0.0906, 0.25, 0.1608], ["Pr", "4c", 0.0988, 0.25, 0.673], ["Pr", "4c", 0.3526, 0.25, 0.9129], ["Ru", "4c", 0.0145, 0.25, 0.4034], ["Cl", "4c", 0.0482, 0.25, 0.902], ["Cl", "4c", 0.2661, 0.25, 0.28], ["Cl", "4c", 0.283, 0.25, 0.5556]], "relaxed_in": "r²SCAN+rVV10", "starting_structure": "a measured one from the Crystallography Open Database"}, "ground_state": {"method": "r²SCAN+rVV10", "program": "our DFT code", "energy_above_hull_meV_per_atom": 0, "band_gap_eV": 0.0, "magnetic_order_without_4f_moments": "ferromagnetic", "kind_of_order_is_decided_in_this_method": false}, "notes_on_the_results": {"notes": ["Neither spin has a gap at the Fermi level in HSE06.", "The remaining notes are on the crystal's structure and ground state.", "Learned potentials relaxed some other structures of this formula and put them higher, and DFT didn't calculate them, so one may still be lower.", "The magnetic order is undecided, since a rougher run with opposed spins, which are slight within the atomic spheres, ended near or below parallel spins and wasn't followed up."]}, "run_times": {"this_property": ["Our DFT code, HSE06 single point with band energies (28 atoms, 12 k-points, bands at 6 k-points, spin-polarised): 24 min on 32 vCPUs (AMD EPYC).", "Our DFT code, PBEsol+U single point (28 atoms, 4 k-points, spin-polarised): 51 s on 4 vCPUs (AMD EPYC).", "Our DFT code, HSE06 single point (28 atoms, 12 k-points, spin-polarised): 8.4 min on 32 vCPUs (AMD EPYC).", "Together these used 17 vCPU-hours."]}}